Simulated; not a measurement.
{"formula": "TiFe", "space_group": "Pm-3m", "property": "relaxed structure and ground state", "method": {"name": "r²SCAN", "program": "ABINIT 10.8.3", "in_general": "The crystal is relaxed with density functional theory in ABINIT, a plane-wave PAW code, using r²SCAN, a meta-GGA functional, with spin. DFT starts from a learned potential's guess (PET-MAD or PET-OMat) where that lies near the starting structure, and from the starting structure too where the guess goes far. A few collinear magnetic orders are tried wherever a moment survives, and the relaxation keeps the starting symmetry unless such an order lowers it. All this is at 0 K, for perfectly ordered crystals, without zero-point energy, spin–orbit coupling, a Hubbard U or long-range dispersion forces. ABINIT's PAW files are the JTH set, which was made with PBE.", "caveats": ["r²SCAN puts the magnetic metals Cr, Fe and Co too low in energy beside many of their compounds, so one that has been made can seem unstable, most of all where that element is among its competing phases. In our tests, the formation energies of CoSb, Co₂P, Zr₂Co, HfCo₂, FeGe, FeSi and Cr₃Si lay about 0.1 to 0.2 eV per atom above measured ones, but those of Pt's alloys with Cr or Fe (CrPt₃, FePt, FePt₃ and Fe₃Pt) lay about as far below."]}, "notes": ["r²SCAN puts the magnetic metals Cr, Fe and Co too low in energy beside many of their compounds, so one that has been made can seem unstable, most of all where that element is among its competing phases. In our tests, the formation energies of CoSb, Co₂P, Zr₂Co, HfCo₂, FeGe, FeSi and Cr₃Si lay about 0.1 to 0.2 eV per atom above measured ones, but those of Pt's alloys with Cr or Fe (CrPt₃, FePt, FePt₃ and Fe₃Pt) lay about as far below."], "values": {"volume_Å3_per_atom": 12.72, "density_g_per_cm3": 6.77, "formation_energy_eV_per_atom": -0.223, "band_gap_eV": 0.0, "magnetic_order": "none"}, "structure": {"cell": {"a": 2.941}, "sites": [["Ti", "1a", 0, 0, 0], ["Fe", "1b", 0.5, 0.5, 0.5]], "relaxed_in": "r²SCAN", "starting_structure": "a measured one from the Crystallography Open Database", "before_relaxation": {"space_group": "Pm-3m", "cell": {"a": 2.976}, "sites": [["Ti", "1a", 0, 0, 0], ["Fe", "1b", 0.5, 0.5, 0.5]]}}, "measured": ["Measured at an unlisted temperature: a = 2.976 Å (Ray et al., Metallurgical Transactions 3, 627, 1972; COD 1522778). The relaxed volume is 3.5% smaller."], "notes_on_the_results": {"notes": ["Relaxed TiFe: space group Pm-3m, 2 atoms in the primitive cell, 12.72 Å³ per atom, 6.77 g/cm³", "Neighbours: Ti has 8 Fe at 2.55 Å and 6 Ti at 2.94 Å. Fe has 8 Ti at 2.55 Å and 6 Fe at 2.94 Å.", "Formation energy: −0.223 eV per atom, from ω-Ti (space group P6/mmm, lower in r²SCAN than its usual form) and ferromagnetic bcc Fe (space group Im-3m).", "Magnetism: no moments. No lower state came from starting with parallel or opposed spins.", "Band gap (r²SCAN): none, so it is a metal. Its electrons could fill whole bands, but these overlap the next by at least 1.33 eV. The density of states at the Fermi level, averaged over about 0.1 eV, is 0.18 per eV per atom."]}, "run_times": {"this_calculation": ["ABINIT, r²SCAN single point, 14 runs (light settings): from 29 s (2 atoms, 1,458 k-points) to 4.2 h (8 atoms, 512 k-points, spin-polarised) on 16 vCPUs, summing to 5.9 h.", "The learned potential PET-OMat, finite-difference Hessian to precondition DFT's relaxation, 2 runs (2 atoms): 9 to 10 s each on 4 vCPUs (AMD EPYC).", "ABINIT, r²SCAN relaxation, 2 runs (2 atoms, 2 steps): 70 s (2,048 k-points) and 93 s (4,394 k-points) on 16 vCPUs (AMD EPYC).", "ABINIT, r²SCAN single point, with its SCF unconverged, 2 runs (4 atoms, 864 k-points, spin-polarised, light settings): 70 to 79 min each on 16 vCPUs (AMD EPYC).", "ABINIT, check of an input that wasn't run, unfinished: 2 s on 16 vCPUs (AMD EPYC).", "ABINIT, r²SCAN single point with band energies (2 atoms, 13×13×13 k-mesh, bands at 176 k-points): 50 s on 16 vCPUs (Intel Xeon).", "Together these used 135 vCPU-hours."]}}